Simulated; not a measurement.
{"formula": "Si2SeS3", "space_group": "Cm", "property": "point defect", "of": {"defect": "Al on Si's site"}, "method": {"name": "HSE06 supercell at one k-point, with the atoms held where r²SCAN+rVV10 left them after a search in PBEsol, and corrected for its size", "program": "VASP 6.6.1, with our DFT code for the band gap and the permittivities, and pydefect 0.10.1 for the correction", "known_error": "Only two deep acceptors' levels were checked, which were 0.06 and 0.13 eV deeper than measured; it binds localised holes less deeply than our study in r²SCAN, by up to 2 eV in the widest gaps."}, "notes": ["Charges from +1 to −1 were calculated, in a supercell of 48 atoms whose images lie 11.2 Å apart. There, at one mean-value k-point, away from Γ, VASP relaxed eight defect structures with PBEsol, and then, with r²SCAN+rVV10, the best at each charge that the defect held. A relaxation stops, often at its first step in the second functional, once it is predicted to gain under 4 meV more in the first or 8 meV in the second, and that gain is counted. One that runs out of steps may have up to 50 meV left. The size correction (after Kumagai and Oba) uses a static permittivity of 3.7 to 8.0 by axis.", "Only the nearest neighbours are listed, so longer bonds may be left out.", "The remaining notes are on the crystal's structure and ground state.", "The gap in r²SCAN+rVV10 is typically 20 to 30% too narrow, by our tests."], "caution": "Some of these results are doubtful; see the notes after them.", "structure": {"cell": {"a": 11.173, "b": 5.597, "c": 5.618, "beta": 119.97}, "sites": [["Si", "4b", 0, 0.2472, 0], ["Se", "2a", 0.3722, 0, 0.6461], ["S", "2a", 0.1181, 0, 0.9115], ["S", "2a", 0.6164, 0, 0.3186], ["S", "2a", 0.8865, 0, 0.1012]], "relaxed_in": "r²SCAN+rVV10", "starting_structure": "a calculated one from the Open Quantum Materials Database"}, "values": {"host_band_gap_eV": 3.49, "stable_charges": [0, -1], "further_charges_may_be_stable": true, "transition_levels": [{"charges": "0/-1", "above_valence_band_eV": 0.72, "below_conduction_band_eV": 2.77}]}, "ground_state": {"method": "r²SCAN+rVV10", "program": "our DFT code", "energy_above_hull_meV_per_atom": 13, "magnetic_order": "none"}, "notes_on_the_results": {"notes": ["VASP then ran HSE06 on three of the defect's structures and on the perfect cell, with the atoms held. Those are the states that were stable in r²SCAN or might become so, and the hybrid hasn't tested any other charge. The valence-band top is the perfect cell's highest level, moved by r²SCAN's step from its k-point to the true top, and the gap of 3.5 eV is HSE06's by our DFT code.", "As the Fermi level rises through the gap, the defect's charge goes from 0 to −1. (0/−1) lies 0.72 eV above the valence-band top and 2.77 eV below the conduction-band bottom. No positive state was found to be stable in the gap (but no starting structure put a second hole into the first one's distortion).", "Counting from the valence-band top, the study from r²SCAN+rVV10's energies, in the same gap, has (0/−1) at 1.24 eV. That study's energy at a charge of 0 isn't plain r²SCAN's, whose self-interaction tends to spread a carrier. The trapped hole's energy is taken from its orbital, as calculated in the same structure without that carrier.", "At a charge of −1, it has 3 S at 2.25 Å and 1 Se at 2.38 Å, where Si had 3 S at 2.14 Å and 1 Se at 2.27 Å. At a charge of 0, with one unpaired electron and 60% of the atoms' spin on one Se, it has 3 S at 2.23 Å and 1 Se at 2.45 Å, where Si had 3 S at 2.14 Å and 1 Se at 2.27 Å.", "With self-interaction taken out, the study in r²SCAN traps a hole 1.24 eV from the valence-band top, at a charge of 0. Methods can differ by half an eV or more on such a carrier, even on one structure.", "HSE06 often makes so wide a gap too narrow, by a few tenths of an eV or, in the widest, by over 2 eV, so levels may lie further from one edge or both than is given, and one just inside the true gap may be missed."]}, "run_times": {"this_property": ["Our DFT code, r²SCAN single point, 2 runs (6 atoms): 8 s (4×4×4 k-mesh) and 14 s (245 k-points) on 4 vCPUs (AMD EPYC).", "Our DFT code, r²SCAN single point with band energies, 4 runs (6 atoms): from 8 s (4×4×4 k-mesh, bands at 10 k-points) to 18 s (4×4×4 k-mesh, bands at 132 k-points) on 4 vCPUs (AMD EPYC), summing to 46 s.", "Our DFT code, HSE06 single point with band energies (6 atoms, 4×4×4 k-mesh, bands at 2 k-points): 34 s on 16 vCPUs (AMD EPYC).", "Our DFT code, r²SCAN DFPT Γ-point phonons, permittivity and Born charges with their ground state (6 atoms, 4×4×4 k-mesh, further k-points of its own for the field's response): 16 s on 16 vCPUs (AMD EPYC).", "pydefect, finite-size charge corrections, 15 runs: 2 to 4 s each on 4 vCPUs, summing to 42 s.", "Its runs, timed or not, include those on the perfect crystal, and the semilocal search for the defect's structures."]}}